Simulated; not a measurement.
{"formula": "Be2SiO4", "space_group": "R-3", "property": "relaxed structure and ground state", "method": {"name": "vdW-DF-cx", "program": "VASP 6.6.1", "in_general": "The crystal is relaxed with density functional theory in VASP, a plane-wave PAW code, using vdW-DF-cx, a nonlocal van der Waals functional, with spin. DFT starts from a learned potential's guess (PET-MAD or PET-OMat) where that lies near the starting structure, and from the starting structure too where the guess goes far. A few collinear magnetic orders are tried wherever a moment survives, and the relaxation keeps the starting symmetry unless such an order lowers it. All this is at 0 K, for perfectly ordered crystals, without zero-point energy, spin–orbit coupling or a Hubbard U. VASP gives the energies, forces and stresses, and our own optimiser moves the atoms and the cell, with the stress corrected for the finite cutoff."}, "structure": {"cell": {"a": 12.538, "c": 8.288}, "sites": [["Be", "18f", 0.0163, 0.2104, 0.4156], ["Be", "18f", 0.0179, 0.212, 0.0845], ["Si", "18f", 0.0165, 0.212, 0.7499], ["O", "18f", 0.0003, 0.6674, 0.5834], ["O", "18f", 0.0873, 0.2091, 0.5844], ["O", "18f", 0.0885, 0.2097, 0.2498], ["O", "18f", 0.0884, 0.2102, 0.9155]], "relaxed_in": "vdW-DF-cx", "starting_structure": "a measured one from the Crystallography Open Database", "before_relaxation": {"space_group": "R-3", "cell": {"a": 12.472, "c": 8.251}, "sites": [["Be", "18f", 0.0159, 0.2102, 0.4156], ["Be", "18f", 0.0178, 0.2119, 0.0846], ["Si", "18f", 0.016, 0.2116, 0.7499], ["O", "18f", 0.0001, 0.6672, 0.5834], ["O", "18f", 0.0866, 0.2089, 0.5849], ["O", "18f", 0.0885, 0.2097, 0.2497], ["O", "18f", 0.0878, 0.2101, 0.915]]}}, "values": {"volume_Å3_per_atom": 8.96, "density_g_per_cm3": 2.92, "formation_energy_eV_per_atom": -2.874, "band_gap_eV": 5.89, "least_direct_gap_eV": 5.93, "magnetic_order": "none"}, "measured": ["Measured at an unlisted temperature: a = 12.472 Å and c = 8.251 Å (Downs and Gibbs, American Mineralogist 72, 769, 1987; COD 9001088). The relaxed volume is 1.5% larger. In the measured cell, the relaxed fractional coordinates put every atom within 0.01 Å of its measured place."], "notes_on_the_results": {"notes": ["Relaxed Be₂SiO₄: space group R-3, 42 atoms in the primitive cell, 8.96 Å³ per atom, 2.92 g/cm³", "Neighbours: Be1 and Be2 have 4 O at 1.64 to 1.66 Å [BeO₄ tetrahedron, angles 107 to 114°]. Si has 4 O (2 at 1.64 and 2 at 1.65 Å) [SiO₄ tetrahedron]. O1, O2, O3 and O4 have 1 Si at 1.64 to 1.65 Å and 2 Be at 1.64 to 1.66 Å. The shortest Be–Be distance is 2.75 Å, Be–Si 2.77 Å and Si–Si 3.73 Å.", "Formation energy: −2.874 eV per atom, from hcp Be (space group P6_3/mmc), Si (space group Fd-3m) and O₂ molecules.", "Magnetism: no moments survive from a start with parallel spins.", "Band gap (vdW-DF-cx): 5.89 eV, indirect, from a point near k = (0, 0, 0.39) to Γ. At their nearest, the two edges' k-points lie 0.29 Å⁻¹ apart. The least direct gap is 5.93 eV, at Γ. Here k is in the reciprocal axes of the conventional cell."]}, "run_times": {"this_calculation": ["The learned potential PET-MAD, first guess at the structure, which DFT may not use (42 atoms): 22 s on 4 vCPUs (AMD EPYC).", "VASP, vdW-DF-cx single point, 2 runs (42 atoms): 1.8 min (4×4×4 k-mesh) and 1.8 min (3×3×3 k-mesh, spin-polarised, light settings) on 32 vCPUs.", "The learned potential PET-OMat, finite-difference Hessian to precondition DFT's relaxation (42 atoms): 11 s on 4 vCPUs (Intel Xeon).", "VASP, vdW-DF-cx relaxation (42 atoms, 3×3×3 k-mesh, 3 steps): 3.2 min on 32 vCPUs (AMD EPYC).", "VASP, vdW-DF-cx single point with band energies (42 atoms, 3×3×3 k-mesh, bands at 68 k-points): 6.5 min on 32 vCPUs (AMD EPYC).", "Together these used 7.1 vCPU-hours."]}}